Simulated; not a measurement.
{"formula": "LaPtO3", "space_group": "P2_1/m", "property": "relaxed structure and formation energy", "method": {"name": "r²SCAN", "program": "dft", "known_error": "On oxides and halides in our tests, it missed measured formation enthalpies by 0.07 eV per atom and volumes by 1% on average. Its competing phases and elements may have used any of our builds. Put on one zero, their energies agreed within 0.13 meV per atom in nine of ten, but about one magnetic run in fifty ended in another state."}, "notes": ["A learned potential took the relaxation's first steps, and DFT finished it. No distortion of lower symmetry was looked for, except any that an order of spins or orbitals brings, so the crystal may be unstable against one.", "The values with spin–orbit coupling rest on a further run, with no atom moved and the spins started along c. All the others leave it out.", "The hull is built from a list of measured and predicted phases of these elements, in the same method. Most of those were relaxed by a learned potential and then loosely by DFT, which in a few left the potential's cell as it was.", "In our tests the cohesive energies of 22 transition metals missed by 0.4 eV per atom on average, and a compound carries its elements' errors in proportion.", "The states at the Fermi level are averaged over about 0.1 eV.", "A label such as O1 counts that element's sites, in the structure's order.", "The formation energy is relative to double hcp La, fcc Pt and O₂ molecules.", "Without a U, r²SCAN can turn an insulating oxide or halide with moments into a metal.", "The magnetic orders were compared without spin–orbit coupling, which is strong on Pt, and can change which is lowest.", "r²SCAN can give a metal moments that are too large, or that the real one lacks, and can choose the wrong order."], "caution": "Some of these results are doubtful; see the notes after them.", "structure": {"cell": {"a": 3.819, "b": 6.976, "c": 5.455, "beta": 92.09}, "sites": [["La", "2e", 0.2745, 0.25, 0.5201], ["Pt", "2a", 0, 0, 0], ["O", "2e", 0.8556, 0.25, 0.144], ["O", "4f", 0.2329, 0.5572, 0.3169]], "relaxed_in": "r²SCAN", "before_relaxation": {"source": "a calculated one from the Alexandria database", "space_group": "P2_1/m", "cell": {"a": 3.884, "b": 7.008, "c": 5.663, "beta": 96.95}, "sites": [["La", "2e", 0.2633, 0.25, 0.5339], ["Pt", "2a", 0, 0, 0], ["O", "2e", 0.8729, 0.25, 0.1307], ["O", "4f", 0.2266, 0.555, 0.3277]]}}, "values": {"formation_energy_eV_per_atom": -2.137, "energy_above_hull_meV_per_atom": 102, "cohesive_energy_eV_per_atom": 5.76, "band_gap_eV": 0.0, "states_at_fermi_level_per_eV_per_atom": 0.23, "unenhanced_sommerfeld_coefficient_mJ_per_K2_per_mol_of_atoms": 0.55, "density_g_per_cm3": 8.74, "volume_Å3_per_atom": 14.52, "magnetic_order": "ferromagnetic", "kind_of_order_is_decided_in_this_method": false, "net_moment_μB_per_formula_unit": 1.0, "formation_energy_with_spin_orbit_eV_per_atom": -2.146, "band_gap_with_spin_orbit_eV": 0.0, "states_at_fermi_level_with_spin_orbit_per_eV_per_atom": 0.37, "dimensions_of_bonding": 3, "is_polar": false, "nearest_neighbours_Å": {"Pt–O": 1.96, "La–O": 2.41}, "neighbours": {"La": "8 O (7 at 2.41 to 2.56 and 1 at 3.08 Å) and 2 Pt at 3.35 Å", "Pt": "4 O (2 at 1.96 and 2 at 2.00 Å) and 2 La at 3.35 Å [PtO₄ square]", "O1": "2 Pt at 2.00 Å (122° apart) and 2 La at 2.56 and 3.08 Å", "O2": "1 Pt at 1.96 Å and 3 La (1 at 2.41, 1 at 2.45 and 1 at 2.55 Å)"}, "shortest_distances_of_other_pairs_Å": {"Pt–Pt": 3.49, "La–La": 3.82}, "lowest_mixture_of_other_formulas": [{"formula": "La2Pt2O5", "space_group": "P4_2/m", "share_of_atoms": 0.514, "formation_energy_eV_per_atom": -2.38, "structure_is_by_analogy": true}, {"formula": "La3Pt3O11", "space_group": "Pn-3", "share_of_atoms": 0.486, "formation_energy_eV_per_atom": -2.091, "structure_is_from": "the Materials Project"}], "energy_above_that_mixture_meV_per_atom": 102}, "notes_on_the_results": {"notes": ["Through its 8 O, La shares faces with 2 La, edges with 4 La and 2 Pt, and corners with 6 Pt. Through its 4 O, Pt shares edges with 2 La, and corners with 6 La and 2 Pt (Pt–O–Pt 122°).", "Another structure of this formula, one from Alexandria in space group Pbcm, lies 48 meV per atom below the crystal. That structure has a formation energy of −2.185 eV per atom and 15.0 Å³ per atom, and is listed with 20 atoms in its primitive cell. On its own mesh of k-points, that structure's gap is 0.2 eV in r²SCAN (a full calculation may find another magnetic order, and a gap that differs by about 1 eV).", "The magnetic order is undecided, since the lowest states are too close to rank with confidence.", "It has no gap, as the valence and conduction bands overlap, by at least 0.30 eV.", "With spin–orbit coupling it has no gap, as the valence and conduction bands, of both spins together, overlap by at least 0.36 eV. Without it there is none, as they overlap by at least 0.30 eV. The two overlaps come from different k-points, so a change in them needn't all be the coupling's."]}, "run_times": {"relaxation_and_ground_state": ["The learned potential PET-MAD, first guess at the structure, which DFT may not use (10 atoms): 16 s on 4 vCPUs (AMD EPYC).", "r²SCAN single point, 7 runs (10 atoms): from 12 s (120 k-points, light settings) to 37 s (144 k-points, spin-polarised, light settings) on 4 vCPUs (Intel Xeon), summing to 2.9 min.", "r²SCAN single point, 16 runs (spin-polarised): from 6 s (20 atoms, 72 k-points, light settings) to 1.8 min (20 atoms, 360 k-points) on 16 vCPUs, summing to 7.0 min.", "r²SCAN relaxation, 3 runs (spin-polarised): from 45 s (10 atoms, 280 k-points, 8 steps) to 2.5 min (20 atoms, 150 k-points, 7 steps) on 16 vCPUs (Intel Xeon), summing to 5.4 min.", "r²SCAN single point with band energies, 5 runs (10 atoms, 720 k-points, spin-polarised): from 18 s (bands at 449 k-points) to 76 s (bands at 39 k-points) on 16 vCPUs, summing to 3.4 min.", "r²SCAN single point with density of states (10 atoms, 144 k-points, 1,152-point k-mesh for the density of states, spin-polarised): 24 s on 16 vCPUs (Intel Xeon).", "r²SCAN+SOC single point with density of states (10 atoms, 144 k-points, 1,152-point k-mesh for the density of states): 1.7 min on 16 vCPUs (Intel Xeon).", "r²SCAN+SOC single point with band energies (10 atoms, 144 k-points, bands at 22 k-points): 40 s on 16 vCPUs (Intel Xeon).", "Together these used 5.2 vCPU-hours."]}}